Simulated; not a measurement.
{"formula": "Li2ZnGa", "space_group": "F-43m", "property": "optical response and colour of a metal", "method": {"name": "r²SCAN", "program": "dft", "known_error": "In our tests on 21 metals, its reflectance near 633 nm missed the measured one by 4 percentage points in the median, but by 19 to 28 in copper, TiN and AuAl₂, and in an earlier test by 38 in VN."}, "notes": ["The spectrum is that of independent particles, without local fields or spin–orbit coupling. The free electrons' damping isn't calculated, but taken as 0.1 eV. The transitions between bands are smeared by 0.1 eV, and their lifetimes, which would smooth peaks and dips, are left out.", "A reflectance is a flat surface's at normal incidence, and the colour is that of its mirror reflection in daylight. They and ε are means over polarisations. The film is free-standing and has that mean ε, and the sunlight is AM1.5G. The sphere is far smaller than the wavelength, and a value for a range is a mean over photon energy. The dip is the lowest clear local minimum from 390 to 750 nm, and its place is only rough.", "The lowest plasmon is taken as the first energy at which ε₁ rises through zero with an ε₂ under 2, or under 5 if that zero is sharp. The strongest peak of energy loss can lie far higher."], "values": {"unscreened_plasma_energy_of_free_electrons_eV": 7.39, "lowest_plasmon_eV": 2.29, "interband_onset_eV": null, "width_of_clear_window_above_plasmon_eV": 0.27, "reflectance_percent": {"450 nm": 34, "550 nm": 36, "633 nm": 84, "650 nm": 86}, "permittivity_at_633_nm": {"ε1": -6.6, "ε2": 1.7}, "dip_in_reflectance": {"wavelength_nm": 520, "reflectance_percent": 5}, "interband_ε2": {"0.5 eV": 40, "0.75 eV": 19, "1 eV": 6.3, "1.25 eV": 3.2, "1.5 eV": 1.9, "2 eV": 0.95, "3 eV": 15, "5 eV": 5.1}, "plasmonic_quality_−ε1/ε2_at_633_nm": 3.9, "colour_CIELAB": {"L*": 72, "a*": 47, "b*": 16, "C*": 50}, "sunlight_absorbed_by_an_opaque_piece_percent": 27, "daylight_through_a_10_nm_film_percent": 83, "absorption_of_a_small_sphere_in_water_um2_per_um3": {"400 to 700 nm": 27, "700 to 1350 nm": 1.8}, "mean_interband_ε2_from_800_to_2500_nm": 12}, "structure": {"cell": {"a": 6.107}, "sites": [["Li", "4a", 0, 0, 0], ["Li", "4c", 0.25, 0.25, 0.25], ["Zn", "4b", 0.5, 0.5, 0.5], ["Ga", "4d", 0.75, 0.75, 0.75]], "relaxed_in": "r²SCAN", "starting_structure": "a calculated one, made by putting other elements into a structure from the Materials Project or the Crystallography Open Database and relaxing it with the learned potential PET-OMat"}, "ground_state": {"method": "r²SCAN", "program": "dft", "energy_above_hull_meV_per_atom": 0, "magnetic_order": "none"}, "notes_on_the_results": {"notes": ["With the transitions between bands, the lowest plasmon lies at 2.29 eV, where the mean ε₁ rises through zero and ε₂, with the free electrons' part, is 1.1.", "Up to 8 eV, the mean ε₂ of the transitions between bands has a local peak of 22 at 3.8 eV. It is already over 1 at 0.3 eV, the lowest energy that is looked at, so no onset is given. But it falls under 1 higher up. Counting only energies below 5 eV, it stays there longest from 1.96 eV, and that stretch ends at 2.57 eV. It stays under 1 from the plasmon up to 2.57 eV, which is a clear window of 0.27 eV.", "Between 0.5 and 5 eV, a small sphere of it in water absorbs with its most prominent peak at 2.12 eV, where its cross-section for each volume is 159 μm² per μm³ and ε is −3.4 + 1.4i. The sphere's plasmon needs ε₁ near −3.5 and a small ε₂."]}, "run_times": {"this_property": ["r²SCAN single point with independent-particle optics (4 atoms, 1,024 k-points, 35 bands, k·p interpolation between the k-points): 9 s on 4 vCPUs (AMD EPYC)."]}}